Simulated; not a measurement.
{"formula": "CaAu3", "space_group": "Pmmn", "property": "Bader charges", "method": {"name": "r²SCAN, with Bader's analysis of the density", "program": "our DFT code", "known_error": "In our tests on over 100 crystals, our DFT code's and VASP's mean charges of an element differed by 0.01 e in the median, and by about 0.3 e at most, in perchlorates, where our DFT code's match a calculation with all the electrons."}, "notes": ["A Bader charge is not an oxidation state: in a salt it's usually smaller, and in an alloy it also counts how the atoms share the space.", "Our own script averages the atoms' charges, and gives any maximum of the density on a bond between two like atoms of a non-metal or metalloid to those atoms.", "Electrons between the atoms, as in an electride, count as an atom's unless the density has a maximum there.", "The values leave out spin–orbit coupling."], "caution": "The crystal's structure or ground state is in some doubt; see the notes after the results.", "values": {"mean_charges_e": {"Ca": 1.42, "Au": -0.47}, "mean_basin_volumes_Å3": {"Ca": 11.9, "Au": 22.3}}, "structure": {"origin_choice": 2, "cell": {"a": 5.024, "b": 5.918, "c": 5.306}, "sites": [["Ca", "2a", 0.25, 0.25, 0.1588], ["Au", "2b", 0.25, 0.75, 0.1839], ["Au", "4e", 0.25, 0.5023, 0.6661]], "relaxed_in": "r²SCAN", "starting_structure": "a calculated one from the Alexandria database"}, "ground_state": {"method": "r²SCAN", "program": "our DFT code", "energy_above_hull_meV_per_atom": 32, "magnetic_order": "none"}, "notes_on_the_results": {"notes": ["The remaining notes are on the crystal's structure and ground state.", "Learned potentials relaxed some other structures of this formula and put them higher, and DFT didn't calculate them, so one may still be lower."]}, "run_times": {"this_property": ["Our DFT code, r²SCAN single point with Bader charges (8 atoms, 560 k-points): 22 s on 4 vCPUs (AMD EPYC)."]}}